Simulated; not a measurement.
{"formula": "Hf2TiPd", "space_group": "P4/mmm", "property": "plasma frequency and Fermi velocity", "method": {"name": "r²SCAN", "program": "The DFT code and BoltzTraP2 26.3.1", "known_error": "In our tests on 28 metals, its plasma frequencies missed the measured ones by 13% in the median and were mostly too high, most of all in the magnets Fe and FeSn, at 1.7 and 2.6 times the measured."}, "notes": ["BoltzTraP2 interpolated the bands from 2100 irreducible k-points. The sums over the Fermi surface are at 300 K, without spin–orbit coupling. The plasma frequency is Drude's, unscreened. All electrons are taken to have one mean free path λ, which isn't calculated. Correlations that make electrons heavier are left out.", "These are the figures of the magnetic order that is given, and can change much with that order.", "The remaining notes are on the crystal's structure and ground state.", "r²SCAN can give a metal moments that are too large, or that the real one lacks, and can choose the wrong order."], "structure": {"cell": {"a": 3.356, "c": 6.698}, "sites": [["Hf", "2g", 0, 0, 0.2552], ["Ti", "1c", 0.5, 0.5, 0], ["Pd", "1d", 0.5, 0.5, 0.5]], "relaxed_in": "r²SCAN", "starting_structure": "a calculated one from the Alexandria database"}, "values": {"plasma_frequency_eV": 3.16, "rms_fermi_velocity_1e5_m_per_s": 3.16, "resistivity_times_mean_free_path_1e-16_ohm_m2": 16.7, "lowest_plasma_frequency_eV": 3.15, "highest_plasma_frequency_eV": 3.18, "resistivity_times_mean_free_path_along_best_axis_1e-16_ohm_m2": 16.6, "resistivity_times_mean_free_path_along_worst_axis_1e-16_ohm_m2": 16.8}, "ground_state": {"method": "r²SCAN", "program": "dft", "energy_above_hull_meV_per_atom": 41, "magnetic_order": "antiferromagnetic"}, "notes_on_the_results": {"notes": ["The plasma frequency is 3.15 eV in the ab plane and 3.18 along c, with a root mean square of 3.16. On their own k-mesh, these sums have 0.72 states per eV and atom at the Fermi level.", "The resistivity times λ is 16.8 × 10⁻¹⁶ Ω m² in the ab plane and 16.6 along c, with a harmonic mean of 16.7."]}, "run_times": {"this_property": ["r²SCAN single point with band energies, 12 runs (8 atoms, 1,400 k-points, spin-polarised): from 32 s (bands at 60 k-points) to 55 s (bands at 320 k-points) on 16 vCPUs (AMD EPYC), summing to 9.1 min.", "BoltzTraP2, band interpolation and Boltzmann transport, 5 runs (8 atoms, 14 bands): from 4 s (60 irreducible k-points) to 50 s (2,100 irreducible k-points) on 4 vCPUs (AMD EPYC), summing to 75 s.", "Together these used 2.5 vCPU-hours."]}}